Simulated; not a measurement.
{"formula": "Al17O21N3", "space_group": "P1", "property": "dielectric response", "method": {"name": "r²SCAN perturbation theory, at 0 K", "program": "dft", "known_error": "In our tests against measurements, in r²SCAN, electronic permittivities of main-group and closed-shell compounds were typically 4% too high (65 crystals), and static ones under 20 were 4% off (85, mostly measured at room temperature)."}, "notes": ["The indices and the reflectance, at normal incidence, hold well below the gap and above the vibrations, and the polarisability is by Clausius and Mossotti's relation. A single permittivity is a mean over directions, and the single index and the reflectance follow from the mean electronic permittivity. The principal indices are listed lowest first, and the birefringence is their spread.", "Tensors have x along a and y in the plane of a and b, and a Born tensor is that of the atom at its site's listed position, with a row for each direction of the field. An element's sites are numbered in the structure's order.", "The listed frequencies are harmonic, at Γ and transverse, with each degenerate set given once. Stability away from Γ wasn't calculated.", "The static permittivity is for a cell that keeps its shape, so it leaves out any part from a piezoelectric strain.", "The remaining notes are on the crystal's structure and ground state.", "The gap in r²SCAN is typically 20 to 30% too narrow, by our tests."], "values": {"static_permittivity": 9.17, "electronic_permittivity": 3.18, "ionic_permittivity": 5.99, "refractive_index": 1.78, "principal_refractive_indices": [1.775, 1.783, 1.79], "birefringence": 0.014, "reflectance_below_the_gap": 0.079, "electronic_polarisability_Å3_per_formula_unit": 37.7, "static_permittivity_tensor": [[9.21, -0.16, -0.2], [-0.16, 8.97, 0.07], [-0.2, 0.07, 9.33]], "electronic_permittivity_tensor": [[3.2, 0.01, 0], [0.01, 3.18, -0.01], [0, -0.01, 3.16]], "born_charges_e": [{"site": "Al1", "mean": 2.87, "tensor": [[2.82, 0.01, 0.06], [0.03, 2.74, -0.15], [0.01, -0.22, 3.05]]}, {"site": "Al2", "mean": 2.91, "tensor": [[3.12, 0.12, 0], [0.13, 2.95, 0.05], [0.01, 0.05, 2.67]]}, {"site": "Al3", "mean": 2.88, "tensor": [[2.66, -0.05, -0.03], [-0.07, 3.01, 0.08], [-0.02, 0.16, 2.96]]}, {"site": "Al4", "mean": 2.8, "tensor": [[2.79, 0.02, -0.12], [0.06, 2.72, 0.15], [-0.09, 0.19, 2.88]]}, {"site": "Al5", "mean": 2.98, "tensor": [[3.11, 0.01, -0.01], [0, 2.92, -0.2], [-0.01, -0.18, 2.9]]}, {"site": "Al6", "mean": 2.8, "tensor": [[2.8, -0.03, -0.01], [-0.02, 2.88, -0.02], [0.01, 0.01, 2.73]]}, {"site": "Al7", "mean": 2.96, "tensor": [[3.05, 0.02, 0.02], [0.01, 2.95, -0.17], [0.01, -0.18, 2.86]]}, {"site": "Al8", "mean": 2.91, "tensor": [[3.04, 0.02, 0.05], [0.05, 2.9, -0.18], [0.02, -0.18, 2.8]]}, {"site": "Al9", "mean": 2.93, "tensor": [[2.89, -0.03, 0.01], [-0.04, 2.76, 0.18], [-0.01, 0.07, 3.13]]}, {"site": "Al10", "mean": 2.8, "tensor": [[2.91, -0.07, 0], [-0.16, 3.0, 0.03], [-0.02, 0.01, 2.5]]}, {"site": "Al11", "mean": 2.78, "tensor": [[2.82, -0.01, 0.03], [0.01, 2.63, 0.13], [0.01, 0.05, 2.9]]}, {"site": "Al12", "mean": 2.9, "tensor": [[3.04, 0.02, 0.05], [0.05, 2.92, -0.18], [0.04, -0.19, 2.75]]}, {"site": "Al13", "mean": 2.96, "tensor": [[2.99, 0.01, 0.01], [0, 2.95, -0.21], [0.01, -0.22, 2.93]]}, {"site": "Al14", "mean": 2.82, "tensor": [[2.82, -0.05, 0.02], [-0.02, 2.86, -0.03], [0.03, -0.02, 2.79]]}, {"site": "Al15", "mean": 2.92, "tensor": [[3.03, 0.02, -0.03], [-0.01, 2.97, -0.18], [-0.02, -0.17, 2.76]]}, {"site": "Al16", "mean": 2.85, "tensor": [[2.8, 0.02, -0.07], [0.04, 2.81, 0.15], [-0.02, 0.17, 2.95]]}, {"site": "Al17", "mean": 2.88, "tensor": [[2.67, -0.01, -0.03], [-0.04, 2.94, 0.11], [-0.04, 0.18, 3.03]]}, {"site": "O1", "mean": -2.04, "tensor": [[-1.85, -0.07, -0.04], [-0.08, -2.05, -0.25], [-0.05, -0.26, -2.23]]}, {"site": "O2", "mean": -2.06, "tensor": [[-2.41, 0.18, -0.02], [0.17, -1.91, 0], [-0.01, -0.02, -1.86]]}, {"site": "O3", "mean": -2.01, "tensor": [[-2.16, -0.16, 0.02], [-0.16, -1.92, -0.01], [0.02, 0.01, -1.97]]}, {"site": "O4", "mean": -1.94, "tensor": [[-2.03, -0.21, -0.27], [-0.21, -2.13, 0.08], [-0.3, 0.06, -1.66]]}, {"site": "O5", "mean": -2.05, "tensor": [[-1.88, -0.07, 0.12], [-0.07, -2.15, 0.22], [0.12, 0.24, -2.1]]}, {"site": "O6", "mean": -2.05, "tensor": [[-1.91, 0.02, 0.12], [0.01, -2.17, 0.15], [0.12, 0.13, -2.06]]}, {"site": "O7", "mean": -2.05, "tensor": [[-2.37, 0.16, 0], [0.17, -1.83, 0], [-0.01, 0.01, -1.94]]}, {"site": "O8", "mean": -2.05, "tensor": [[-1.92, -0.03, -0.06], [-0.04, -2.11, -0.26], [-0.08, -0.26, -2.12]]}, {"site": "O9", "mean": -1.91, "tensor": [[-1.94, 0.2, 0.28], [0.22, -2.09, 0.07], [0.3, 0.06, -1.71]]}, {"site": "O10", "mean": -2.04, "tensor": [[-1.9, 0, -0.08], [0.01, -2.07, -0.13], [-0.06, -0.14, -2.14]]}, {"site": "O11", "mean": -1.94, "tensor": [[-1.98, -0.04, 0.04], [-0.05, -1.57, 0.34], [0.04, 0.37, -2.27]]}, {"site": "O12", "mean": -1.92, "tensor": [[-2.0, 0.06, 0.03], [0.07, -1.54, 0.22], [0.05, 0.25, -2.24]]}, {"site": "O13", "mean": -2.04, "tensor": [[-1.92, 0.06, -0.1], [0.06, -2.12, -0.1], [-0.09, -0.08, -2.09]]}, {"site": "O14", "mean": -1.92, "tensor": [[-1.92, 0.2, 0.28], [0.22, -2.07, 0.08], [0.31, 0.07, -1.75]]}, {"site": "O15", "mean": -2.06, "tensor": [[-1.94, -0.08, -0.11], [-0.09, -2.16, -0.28], [-0.11, -0.28, -2.07]]}, {"site": "O16", "mean": -2.02, "tensor": [[-2.05, 0.16, -0.02], [0.16, -1.86, 0], [-0.01, 0.02, -2.15]]}, {"site": "O17", "mean": -2.04, "tensor": [[-1.9, -0.02, 0.07], [-0.03, -2.14, 0.2], [0.08, 0.17, -2.09]]}, {"site": "O18", "mean": -1.93, "tensor": [[-2.01, -0.2, -0.27], [-0.21, -2.16, 0.08], [-0.28, 0.06, -1.61]]}, {"site": "O19", "mean": -2.02, "tensor": [[-1.86, -0.01, 0.09], [0.01, -2.09, 0.16], [0.06, 0.18, -2.12]]}, {"site": "O20", "mean": -2.05, "tensor": [[-2.43, 0.19, -0.02], [0.18, -1.96, -0.01], [-0.04, -0.02, -1.74]]}, {"site": "O21", "mean": -2.03, "tensor": [[-1.83, 0.04, -0.04], [0.04, -2.03, -0.11], [-0.03, -0.11, -2.22]]}, {"site": "N1", "mean": -2.25, "tensor": [[-2.38, -0.13, 0.02], [-0.12, -2.28, 0], [0.01, -0.01, -2.11]]}, {"site": "N2", "mean": -2.27, "tensor": [[-2.38, -0.14, 0.01], [-0.13, -2.32, 0.01], [0.01, 0, -2.12]]}, {"site": "N3", "mean": -2.26, "tensor": [[-2.39, -0.12, 0.01], [-0.13, -2.19, -0.02], [0.02, 0.01, -2.21]]}], "infrared_active_frequencies_cm-1": [172, 192, 220, 227, 233, 246, 251, 253, 256, 259, 261, 266, 269, 281, 284, 290, 296, 301, 307, 315, 325, 327, 330, 334, 334, 335, 337, 342, 349, 355, 356, 362, 364, 367, 373, 378, 388, 390, 392, 396, 400, 408, 411, 413, 416, 424, 425, 430, 433, 437, 444, 448, 452, 455, 458, 467, 470, 481, 485, 487, 491, 498, 504, 508, 513, 515, 524, 527, 535, 537, 542, 550, 557, 566, 573, 575, 579, 582, 586, 597, 599, 606, 615, 617, 621, 622, 626, 629, 632, 635, 641, 641, 646, 653, 660, 665, 668, 671, 686, 694, 697, 704, 712, 718, 724, 733, 743, 752, 775, 785, 789, 789, 806, 828, 832, 848, 878, 890, 910, 924], "permittivity_that_each_adds": [0.01, 0.02, 0.0, 0.02, 0.0, 0.01, 0.01, 0.01, 0.02, 0.04, 0.0, 0.03, 0.03, 0.0, 0.01, 0.03, 0.03, 0.03, 0.02, 0.03, 0.18, 0.01, 0.02, 0.04, 0.04, 0.09, 0.07, 0.05, 0.03, 0.01, 0.01, 0.09, 0.01, 0.01, 0.05, 0.02, 0.05, 0.04, 0.01, 0.0, 0.13, 0.08, 0.03, 0.09, 0.1, 0.05, 0.07, 0.05, 0.05, 0.07, 0.09, 0.14, 0.21, 0.03, 0.09, 0.03, 0.39, 0.03, 0.16, 0.11, 0.4, 0.17, 0.08, 0.07, 0.09, 0.12, 0.06, 0.06, 0.05, 0.09, 0.06, 0.03, 0.11, 0.03, 0.06, 0.02, 0.02, 0.03, 0.02, 0.03, 0.01, 0.02, 0.03, 0.05, 0.02, 0.07, 0.02, 0.09, 0.07, 0.05, 0.04, 0.14, 0.09, 0.0, 0.01, 0.02, 0.03, 0.05, 0.02, 0.02, 0.05, 0.01, 0.02, 0.01, 0.03, 0.01, 0.03, 0.04, 0.01, 0.02, 0.0, 0.04, 0.0, 0.0, 0.03, 0.0, 0.01, 0.03, 0.02, 0.01], "other_optical_frequencies_cm-1": [], "highest_polar_longitudinal_frequency_cm-1": 984}, "structure": {"cell": {"a": 5.656, "b": 7.923, "c": 9.643, "alpha": 66.24, "beta": 73, "gamma": 89.6}, "sites": [["Al", "1a", 0, 0, 0], ["Al", "1a", 0.0035, 0.9971, 0.5058], ["Al", "1a", 0.0824, 0.7012, 0.8335], ["Al", "1a", 0.1705, 0.1707, 0.6706], ["Al", "1a", 0.1809, 0.6571, 0.1637], ["Al", "1a", 0.2632, 0.6252, 0.5082], ["Al", "1a", 0.3358, 0.3366, 0.8489], ["Al", "1a", 0.3517, 0.3309, 0.3306], ["Al", "1a", 0.419, 0.0327, 0.1677], ["Al", "1a", 0.5026, 0.9963, 0.5072], ["Al", "1a", 0.5951, 0.9652, 0.8413], ["Al", "1a", 0.6521, 0.6619, 0.6833], ["Al", "1a", 0.6692, 0.6589, 0.1627], ["Al", "1a", 0.744, 0.3687, 0.505], ["Al", "1a", 0.8243, 0.3295, 0.8465], ["Al", "1a", 0.8287, 0.8228, 0.3447], ["Al", "1a", 0.9233, 0.294, 0.1779], ["O", "1a", 0.0096, 0.2475, 0.0021], ["O", "1a", 0.0145, 0.2391, 0.5029], ["O", "1a", 0.1456, 0.904, 0.1723], ["O", "1a", 0.1682, 0.4164, 0.1891], ["O", "1a", 0.1678, 0.4046, 0.6833], ["O", "1a", 0.1694, 0.9242, 0.6612], ["O", "1a", 0.3206, 0.089, 0.843], ["O", "1a", 0.3272, 0.0814, 0.3427], ["O", "1a", 0.338, 0.5754, 0.8327], ["O", "1a", 0.3429, 0.5828, 0.3256], ["O", "1a", 0.4944, 0.7577, 0.0202], ["O", "1a", 0.504, 0.2407, 0.9958], ["O", "1a", 0.6619, 0.4175, 0.6837], ["O", "1a", 0.6679, 0.4205, 0.1813], ["O", "1a", 0.6804, 0.9111, 0.6662], ["O", "1a", 0.6897, 0.9046, 0.1726], ["O", "1a", 0.8415, 0.0676, 0.3468], ["O", "1a", 0.8399, 0.5764, 0.8219], ["O", "1a", 0.8477, 0.5951, 0.326], ["O", "1a", 0.9982, 0.7589, 0.5003], ["O", "1a", 1.0001, 0.7455, 0.0138], ["N", "1a", 0.4823, 0.2355, 0.5063], ["N", "1a", 0.5239, 0.7585, 0.506], ["N", "1a", 0.8615, 0.0944, 0.8359]], "relaxed_in": "r²SCAN", "starting_structure": "a calculated one from the Materials Project"}, "ground_state": {"method": "r²SCAN", "program": "dft", "energy_above_hull_meV_per_atom": 52, "magnetic_order": "none"}, "notes_on_the_results": {"notes": ["Of the 5.99 that the ions add to the mean permittivity, 0.40 comes from the vibration at 491 cm⁻¹ (kinetic energy 55% O and 44% Al). The lowest vibration that adds 0.1 or more is at 325 cm⁻¹ (67% Al and 31% O), and adds 0.18. The polar vibrations' mean frequency, weighted by what each adds and taken over inverse squares, is 451 cm⁻¹. That leaves out those under 256 cm⁻¹, which together add only 0.08.", "The lowest optical vibration's kinetic energy is 56% Al and 42% O, and the highest one's 70% N, 15% Al and 15% O."]}, "run_times": {"this_property": ["r²SCAN DFPT Γ-point phonons, permittivity and Born charges with their ground state (41 atoms, 36 k-points, further k-points of its own for the field's response): 2.4 min on 16 vCPUs (AMD EPYC)."]}}